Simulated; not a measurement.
{"formula": "CaMgSiO4", "space_group": "Pnma", "property": "Seebeck coefficient against doping and temperature", "of": {"carriers": "holes"}, "method": {"name": "Boltzmann equation at a constant relaxation time, on HSE06's bands with spin–orbit coupling, as our own script fitted them to its levels and r²SCAN's", "program": "The DFT code and BoltzTraP2 26.3.1", "known_error": "In our only tests with gaps over 1 eV in r²SCAN, on three oxides and TiCoSb, whose gaps reach 2.2 eV, it fell short of all 14 measured coefficients, typically by a third. Our checks add no k-points between the lines that a note describes, so a value can occasionally be off by several times what they show, above all where many bands cross near an edge, as in a supercell."}, "notes": ["Each mass is that of one parabolic band with as many holes and the same conductivity or Seebeck coefficient.", "The values without an axis are for grains of all orientations side by side.", "While one sign of carrier conducts, the coefficient depends on how the relaxation time changes with energy, and not on its length. The second set of values has scattering in proportion to the density of states, which in doped crystals missed measurements by more, nearly always falling short, and sometimes had the wrong sign.", "Doping only moves the Fermi level in the static crystal's bands, which is crude at 10²¹ per cm³. Phonon drag and polarons are left out, and whether the crystal can be so doped or so heated isn't calculated.", "The remaining notes are on the crystal's structure and ground state.", "The gap in r²SCAN is typically 20 to 30% too narrow, by our tests."], "caution": "Some of these results are doubtful; see the notes after them.", "structure": {"cell": {"a": 11.091, "b": 6.366, "c": 4.815}, "sites": [["Ca", "4c", 0.2236, 0.25, 0.4777], ["Mg", "4a", 0, 0, 0], ["Si", "4c", 0.4194, 0.25, 0.911], ["O", "4c", 0.0518, 0.25, 0.7476], ["O", "4c", 0.4232, 0.25, 0.2469], ["O", "8d", 0.1469, 0.5448, 0.2723]], "relaxed_in": "r²SCAN", "starting_structure": "a measured one from the Crystallography Open Database"}, "values": {"net_doping_per_cm3": [1e+18, 1e+19, 1e+20, 1e+21], "seebeck_coefficient_microvolt_per_K": {"300 K": [742, 543, 347, 165], "600 K": [830, 631, 433, 240], "900 K": [874, 676, 477, 281]}, "seebeck_coefficient_with_scattering_by_density_of_states_microvolt_per_K": {"300 K": [678, 480, 285, 107], "600 K": [777, 579, 381, 192], "900 K": [831, 632, 434, 240]}, "seebeck_coefficient_by_axis_microvolt_per_K": {"a": {"300 K": [724, 526, 328, 143], "600 K": [799, 600, 402, 207], "900 K": [836, 638, 440, 242]}, "b": {"300 K": [724, 526, 329, 144], "600 K": [806, 607, 410, 216], "900 K": [849, 650, 452, 256]}, "c": {"300 K": [827, 628, 430, 238], "600 K": [891, 692, 494, 294], "900 K": [921, 723, 524, 325]}}, "conductivity_over_relaxation_time_1e18_per_ohm_m_s": {"300 K": [0.0061, 0.061, 0.6, 5.4], "600 K": [0.0045, 0.045, 0.45, 4.3], "900 K": [0.0036, 0.036, 0.36, 3.5]}, "conductivity_over_relaxation_time_by_axis_1e18_per_ohm_m_s": {"a": {"300 K": [0.0085, 0.085, 0.83, 7.0], "600 K": [0.0052, 0.052, 0.51, 4.6], "900 K": [0.0035, 0.035, 0.35, 3.3]}, "b": {"300 K": [0.0066, 0.066, 0.65, 5.5], "600 K": [0.0041, 0.041, 0.41, 3.7], "900 K": [0.003, 0.03, 0.3, 2.8]}, "c": {"300 K": [0.0031, 0.031, 0.32, 3.7], "600 K": [0.0043, 0.043, 0.43, 4.4], "900 K": [0.0044, 0.044, 0.44, 4.5]}}, "fermi_level_below_the_valence_band_top_eV": {"300 K": [-0.16, -0.1, -0.04, 0.03], "600 K": [-0.38, -0.26, -0.14, -0.02], "900 K": [-0.63, -0.45, -0.27, -0.08]}, "conductivity_mass_in_electron_masses": {"300 K": [4.6, 4.6, 4.7, 5.2], "600 K": [6.2, 6.2, 6.3, 6.6], "900 K": [7.7, 7.7, 7.8, 8.0]}, "seebeck_mass_in_electron_masses": {"300 K": [6.8, 6.8, 6.8, 7.0], "600 K": [6.8, 6.8, 6.8, 6.7], "900 K": [6.3, 6.3, 6.3, 6.3]}, "highest_power_factor_over_relaxation_time_1e10_W_per_m_K2_s": {"300 K": 15, "600 K": 25, "900 K": 28}, "doping_at_that_power_factor_per_cm3": {"300 K": 1e+21, "600 K": 1e+21, "900 K": 1e+21}, "seebeck_coefficient_at_that_power_factor_microvolt_per_K": {"300 K": 165, "600 K": 240, "900 K": 281}, "gap_of_these_bands_eV": 6.52}, "ground_state": {"method": "r²SCAN", "program": "dft", "energy_above_hull_meV_per_atom": 0, "magnetic_order": "none"}, "notes_on_the_results": {"notes": ["The bands are r²SCAN's, corrected by a fit to HSE06's own levels at 38 k-points. Near the edges the fit misses a point that is left out of it by about 2 meV, on average.", "The bands have a gap of 6.52 eV, against a gap of 5.46 eV in r²SCAN with spin–orbit coupling.", "Within 0.3 eV of their top, the valence bands have maxima at Γ (one valley), at the zone-boundary point k = (0.5, 0, 0.5) (one valley, 0.07 eV lower), at the zone-boundary point k = (0.5, 0.5, 0.5) (one valley, shared by 2 bands, 0.11 eV lower), at the zone-boundary point k = (0, 0.5, 0.5) (one valley, shared by 2 bands, 0.19 eV lower) and further off at other points. Here k is in the reciprocal axes of the conventional cell. Valleys with a barrier of under 15 meV between them count as one. Where two bands cross, the interpolation can make the crossing look like a valley.", "The sums count the calculated bands' states within 1.2 eV of the band edges, with BoltzTraP2's limit on the Fermi function's argument (fd._FD_XMAX) set to 60. For the second set, our script finds the mean squared velocity at each energy in bins of 0.005 meV, on up to eight randomly shifted k-meshes.", "BoltzTraP2 interpolated the bands from 296 k-points that symmetry leaves distinct, and misses further points near the edges by about 1 meV. The crystal's lattice planes lie up to 11.1 Å apart, so each k-point near a band edge was put on a line of 12 across the zone, at right angles to those planes. As a check, the sums were repeated with lines of half as many, and with a Fourier series that is smoother from one line to the next, each time with other random shifts. That changes the given tables of Seebeck coefficients and conductivities by 5% or less, with a coefficient's size taken as at least 86 μV/K and at most 500.", "The highest power factor is sought among the dopings of 10¹⁷ to 10²¹ per cm³ that give the coefficient the carriers' own sign, and leave the Fermi level within 0.5 eV of the gap. At 300, 600 and 900 K it is still rising at one of those limits.", "The remaining notes are on the crystal's structure and ground state.", "Learned potentials relaxed some other structures of this formula and put them higher, and DFT didn't calculate them, so one may still be lower."]}, "run_times": {"this_property": ["r²SCAN+SOC single point with band energies, 7 runs (28 atoms, 24 k-points): from 21 s (bands at 8 k-points) to 3.2 min (bands at 62 k-points) on 16 vCPUs, summing to 10 min.", "Gaussian-process model of a hybrid's correction to the bands, 3 runs: 1 to 2 s each on 4 vCPUs, summing to 5 s.", "HSE06+SOC single point with band energies, 5 runs (28 atoms, 18 k-points, bands at 6 k-points, light settings): 66 to 81 s each on 32 vCPUs (AMD EPYC), summing to 6.3 min.", "r²SCAN+SOC single point with band energies (28 atoms, 24 k-points, bands at 4 k-points): 17 s on 16 vCPUs (AMD EPYC).", "BoltzTraP2, band interpolation and Boltzmann transport, 3 runs (28 atoms, 20 bands): from 27 s (296 irreducible k-points) to 29 s (194 irreducible k-points) on 4 vCPUs (AMD EPYC), summing to 84 s.", "BoltzTraP2, band interpolation and search for valleys (28 atoms, 20 bands, 115 irreducible k-points): 4 s on 4 vCPUs (AMD EPYC).", "Together these used 6.3 vCPU-hours."]}}